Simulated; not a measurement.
{"formula": "Nb2CS2", "space_group": "P-3m1", "property": "phonon-limited electrical resistivity", "method": {"name": "Harmonic phonons and their coupling to the electrons by linear response in r²SCAN, without spin–orbit coupling, and then the Boltzmann equation, whose result our own script scales to the converged plasma energy", "program": "dft", "known_error": "In our tests it gave 0.35 to 1.6 times the measured resistivities of 37 compounds, and typically 0.85 times."}, "notes": ["The mesh of phonons stands for a supercell 16 Å wide. The electrons' smearing of 0.4 eV, with which the phonons were calculated, can hide a weak charge-density wave. For the sums over the Fermi surface, the phonons and their coupling were interpolated onto a much denser mesh.", "The resistivity that is given without an axis is the inverse of the conductivity's mean over directions, the mean free path is a mean too, and the plasma energy a root mean square.", "In our tests on 20 superconductors, λ in r²SCAN was typically 1.5 times the value inferred from experiment."], "caution": "Some of these results are doubtful; see the notes after them.", "values": {"resistivity_300K_microohm_cm": 91, "resistivity_by_axis_300K_microohm_cm": {"a": 62, "c": 1300}, "resistivity_rise_300K_percent_per_K": 0.38, "resistivity_77K_microohm_cm": 15, "resistivity_of_8nm_wire_along_best_of_three_axes_300K_microohm_cm": 73, "current_weighted_mean_free_path_300K_nm": 2.2, "drude_lifetime_300K_fs": 3.7, "electronic_thermal_conductivity_by_wiedemann_franz_300K_W_per_m_K": 8.0, "plasma_energy_eV": 3.8, "plasma_energy_by_axis_eV": {"a": 4.7, "c": 0.86}, "root_mean_square_fermi_speed_1e6_m_per_s": 0.57, "states_of_both_spins_at_fermi_level_per_eV_per_atom": 0.29, "electron_phonon_coupling_lambda": 0.88, "transport_electron_phonon_coupling": 1.24, "phonon_energy_below_which_half_of_the_transport_coupling_lies_meV": 15, "phonon_energy_below_which_half_of_the_resistivity_at_77K_lies_meV": 14}, "structure": {"cell": {"a": 3.279, "c": 8.64}, "sites": [["Nb", "2d", "1/3", "2/3", 0.1379], ["C", "1a", 0, 0, 0], ["S", "2d", "1/3", "2/3", 0.6746]], "relaxed_in": "r²SCAN+rVV10", "starting_structure": "a measured one from the Crystallography Open Database"}, "ground_state": {"method": "r²SCAN+rVV10", "program": "dft", "energy_above_hull_meV_per_atom": 36, "magnetic_order": "none"}, "notes_on_the_results": {"notes": ["The values aren't for the structure given, but for the one to which it relaxes again in r²SCAN without dispersion forces, where its volume is 3.4% larger and its cell's proportions change by 2%.", "In μΩ cm, the resistivity is 1207 times the transport coupling, λ_tr, over the square of the plasma energy in eV, times 0.93 for how fully 300 K excites the phonons, and times 0.96 for the rest: the current favours the states that scatter least, and the bands change within kT of the Fermi level. The rise with temperature and the value at 77 K are by Ziman's formula, which at 77 K lay 10 to 80% above the full Boltzmann equation in our tests.", "The mean free path is so short that a real crystal's resistivity would begin to saturate, below the value given. The wire is a square one along a, the best of three directions at right angles, whose walls scatter every electron diffusely. Wires in other directions may differ: in our two tests on cubic metals, they gave up to 7% more in NiAl, and about twice as much in ReO₃.", "The mean free path isn't scaled to the converged plasma energy, and its convergence with the mesh for the Fermi surface wasn't checked. With an eighth of the points on the mesh for the Fermi surface, the resistivity comes out within 1%, and changes by up to 3% along single directions, and the wire's differs by under 1%. The full mesh's density of states is within 3% of the converged one. There were 2 runs, in which the phonons' mesh, the k-points and the Fermi surface's mesh stood for supercells of the following widths. At 14, 29 and 87 Å, some phonons came out imaginary between the calculated wavevectors, and λ was 0.91. The run at 16, 33 and 99 Å gave this result. Since another run had very soft or imaginary phonons, the crystal may be nearly unstable, and the result is rougher than usual. At q = (0.5, 0, 0.5) in the reciprocal axes of the cell that is given, where a distortion would double the primitive cell, the phonons are merely interpolated, so an instability there could be missed. Correcting the interpolated phonons on a finer mesh of k-points moves λ by an estimated 18%, so it is rougher than usual."]}, "run_times": {"this_property": ["r²SCAN single point (5 atoms, 144 k-points): 4 s on 4 vCPUs (AMD EPYC).", "r²SCAN relaxation (5 atoms, 605 k-points, 7 steps): 11 s on 4 vCPUs (AMD EPYC).", "r²SCAN relaxation (5 atoms, 1,125 k-points, 5 steps): 7 s on 16 vCPUs (AMD EPYC).", "r²SCAN DFPT electron–phonon coupling with its ground state, Boltzmann resistivity and Eliashberg equations (5 atoms, 288 k-points, 36-point q-mesh, 7,776-point fine k- and q-mesh): 36 min on 16 vCPUs (AMD EPYC).", "r²SCAN DFPT electron–phonon coupling with its ground state, Boltzmann resistivity and Eliashberg equations (5 atoms, 400 k-points, 50-point q-mesh, 10,800-point fine k- and q-mesh): 4.0 min on 60 vCPUs (Intel Xeon).", "Together these used 14 vCPU-hours."]}}